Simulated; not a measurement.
{"formula": "FeCo4Zn2", "space_group": "Cmmm", "property": "magnetic ground state among collinear orders", "method": {"name": "r²SCAN", "program": "dft", "known_error": "On metals of V to Ni other than oxides and halides in our tests, it told rightly whether a magnet has a net moment or is an antiferromagnet in 82 of 96, made strong magnets' net moments 14% too large on average, and gave moments to 13 of 22 that have no magnetic order. Its competing phases and elements may have used any of our builds. Put on one zero, their energies agreed within 0.13 meV per atom in nine of ten, but about one magnetic run in fifty ended in another state."}, "notes": ["The moments are spins alone, and a site's is that within a sphere whose radius is about 0.4 of its atom's shortest bond.", "A label such as Co1 counts that element's sites, in the structure's order.", "Moments that are too large can reverse the polarisation's sign, as they do in iron.", "r²SCAN puts the magnetic metals Cr, Fe and Co too low in energy beside many of their compounds, so one that has been made can seem unstable, most of all where that element is among its competing phases.", "In our tests r²SCAN made most magnetic metals' net moments too large, a few by over half. A weak moment can be several times too large, and even a large one may not be real."], "caution": "Some of these results are doubtful; see the notes after them.", "structure": {"cell": {"a": 2.766, "b": 22.011, "c": 2.806}, "sites": [["Fe", "2a", 0, 0, 0], ["Co", "4i", 0, 0.1272, 0], ["Co", "4j", 0, 0.4341, 0.5], ["Zn", "4j", 0, 0.3004, 0.5]], "relaxed_in": "r²SCAN", "starting_structure": "a calculated one from the Alexandria database"}, "values": {"magnetic_order": "ferromagnetic", "kind_of_order_is_decided_in_this_method": true, "net_moment_μB_per_formula_unit": 9.98, "magnetisation_T": 1.36, "site_moments_μB": {"Fe": 2.96, "Co1": 1.79, "Co2": 2.06, "Zn": -0.03}, "spin_polarisation_at_fermi_level_percent": -52, "list_of_orders": [{"order": "parallel spins", "energy_meV_per_magnetic_atom": 0}, {"order": "spins opposed in none of the Co1–Co2 pairs at 2.39 Å and all of the Co1–Co1 pairs at 5.59 Å", "energy_meV_per_magnetic_atom": 6.3}, {"order": "spins opposed in all of the Co1–Co2 pairs at 2.39 Å and none of the Co1–Co1 pairs at 5.59 Å (1.1 to 1.8 μB on Co)", "energy_meV_per_magnetic_atom": 257}, {"order": "Co opposed to Fe", "energy_meV_per_magnetic_atom": 314}]}, "ground_state": {"method": "r²SCAN", "program": "dft", "energy_above_hull_meV_per_atom": 95}, "notes_on_the_results": {"notes": ["By their coarse meshes of k-points, the list's energies can be several meV off.", "The polarisation is averaged over about 0.1 eV, and is negative since it favours the minority spin.", "The crystal's relaxation moved far from the starting structure.", "This is the lowest state found from 31 collinear starts. The list's distances and energies, per Fe or Co atom, are from rougher runs with fewer k-points, on the structure relaxed from parallel spins. With the two compared states relaxed and with the full k-points, the best other state lies 7.8 meV per Fe or Co atom higher. The list leaves out further states, from +260 up."]}}